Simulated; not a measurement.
{"formula": "Cr2SnGeO8", "space_group": "C2/m", "property": "magnetic ground state among collinear orders", "method": {"name": "r²SCAN+U (U = 1 eV on Cr)", "program": "dft", "known_error": "On oxides and halides with a U in our tests, it told rightly whether a magnet has a net moment or is an antiferromagnet in 158 of 184, missed measured ordered moments by 0.3 μB on average, and gave an order to 10 of 11 that really have none. Its competing phases and elements may have used any of our builds. Put on one zero, their energies agreed within 0.13 meV per atom in nine of ten, but about one magnetic run in fifty ended in another state."}, "notes": ["The moments are spins alone, and a site's is that within a sphere whose radius is about 0.4 of its atom's shortest bond.", "A label such as O2 counts that element's sites, in the structure's order.", "The values with spin–orbit coupling rest on a further run, with no atom moved and the spins started along c. All the others leave it out.", "With a U, an order of the d orbitals can distort a crystal far more than it really does."], "caution": "Some of these results are doubtful; see the notes after them.", "values": {"magnetic_order": "ferromagnetic", "kind_of_order_is_decided_in_this_method": true, "net_moment_μB_per_formula_unit": 4.0, "magnetisation_T": 0.38, "site_moments_μB": {"Cr": 1.8, "O2": -0.08, "O1": -0.12}, "with_spin_orbit": {"sizes_of_spin_moments_μB": {"Cr": 1.8}, "net_spin_moment_μB_per_formula_unit": 4.0}, "without_it_on_the_same_k_points": {"sizes_of_spin_moments_μB": {"Cr": 1.8}, "net_spin_moment_μB_per_formula_unit": 4.0}, "list_of_orders": [{"order": "parallel spins", "energy_meV_per_magnetic_atom": 0}, {"order": "spins opposed in none of the Cr–Cr pairs at 2.90 Å, none at 3.06 Å, half at 4.52 Å and none at 6.43 Å", "energy_meV_per_magnetic_atom": 4.7}, {"order": "spins opposed in none of the Cr–Cr pairs at 2.90 Å, none at 3.06 Å, half at 4.52 Å and all at 6.43 Å", "energy_meV_per_magnetic_atom": 4.7}, {"order": "spins opposed in none of the Cr–Cr pairs at 2.90 Å, none at 3.06 Å, all at 4.52 Å and none at 6.43 Å", "energy_meV_per_magnetic_atom": 10.0}, {"order": "spins opposed in all of the Cr–Cr pairs at 2.90 Å, none at 3.06 Å, none at 4.52 Å and none at 6.43 Å", "energy_meV_per_magnetic_atom": 23}]}, "structure": {"cell": {"a": 6.426, "b": 6.365, "c": 5.957, "beta": 91.42}, "sites": [["Cr", "4i", 0.4983, 0, 0.7432], ["Sn", "2a", 0, 0, 0], ["Ge", "2c", 0, 0, 0.5], ["O", "4i", 0.3057, 0, 0.5053], ["O", "4i", 0.3175, 0, 0.0054], ["O", "8j", 0.0008, 0.1981, 0.7323]], "relaxed_in": "r²SCAN+U (U = 1 eV on Cr)", "starting_structure": "a calculated one from the Alexandria database"}, "ground_state": {"method": "r²SCAN+U", "program": "dft", "energy_above_hull_meV_per_atom": 65}, "notes_on_the_results": {"notes": ["By their coarse meshes of k-points, the list's energies can be several meV off.", "The crystal's relaxation began in space group Cmmm with 12 atoms in the primitive cell, and didn't keep that symmetry.", "This is the lowest state found from 21 collinear starts. The list's distances and energies, per Cr, are from rougher runs with fewer k-points, on the structure relaxed from parallel spins. With the two compared states relaxed and with the full k-points, the best other state (spins opposed in none of the pairs at 2.90 Å, none at 3.06 Å, half at 4.52 Å and all at 6.43 Å) lies 4.6 meV per Cr higher. The gap depends on the magnetic order: on the k-points of the final runs in r²SCAN+U, an order with opposed spins at +4.6 meV per Cr has a gap about 0.3 eV wider than the given order's. The list leaves out further states, from +19.0 up.", "The electrons with a U may settle in several states, and this is the lowest that a search found in this cell. The orbitals with a U have less symmetry than the starting structure, and the atoms were free to follow.", "In our tests on oxides of tetravalent or pentavalent Cr, so narrow a gap in r²SCAN with a U was typically a quarter of HSE06's. So it may be several times too narrow, though the only one that we could set against measurement was too wide."]}}